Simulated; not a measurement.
{"formula": "Rb2AuBi", "space_group": "Cmcm", "property": "orbital make-up of the electronic states", "method": {"name": "r²SCAN+rVV10, with Löwdin's projections of the states", "program": "our DFT code", "known_error": "In our tests on 61 crystals, our DFT code and VASP agreed within 0.05 eV on a centre and 1 point on a share nine times in ten, but another choice of orbitals often changes a share by 10 to 60% of itself, and typically moves a centre by 0.1 eV, or by 0.3 for an early metal's d and 0.7 for a metal's p."}, "notes": ["Our DFT code projects the states on free atoms' orbitals, made orthogonal by Löwdin's method, and our own script averages over energy, so counts and shares are approximate.", "A shell's centre is the mean energy of the middle 80% of its filled states, over all its element's atoms, and its marks are the means around their 10% and 90% points. Its count includes its share of the bonds, so a formally empty shell has one too.", "Energies are from the valence-band top, and states are counted down to −12 eV, or −17 for Rb 4p, Bi 6s and Bi 6p. A shell may have gaps between its marks, so its centre is a mean and needn't be a level. Weight in a distant band can pull a mark far out, and the centre too.", "The shares of the highest filled and the lowest empty state are means over any states that are degenerate with them. Those within 0.3 eV can differ, since a flatter band nearby can outweigh that state.", "These states are calculated without spin–orbit coupling, which would split Au 5d, Bi 6p and Rb 4p."], "caution": "Some of these results are doubtful; see the notes after them.", "structure": {"cell": {"a": 11.088, "b": 7.94, "c": 6.935}, "sites": [["Rb", "8g", 0.1674, 0.3164, 0.25], ["Au", "4a", 0, 0, 0], ["Bi", "4c", 0, 0.7327, 0.25]], "relaxed_in": "r²SCAN+rVV10", "starting_structure": "a calculated one, made by putting other elements into a structure from the Materials Project or the Crystallography Open Database and relaxing it with the learned potential PET-OMat"}, "values": {"filled_shells": {"Rb 4p": {"electrons_per_atom": 6.0, "centre_eV": -12.2, "lower_mark_eV": -12.4, "upper_mark_eV": -12.0}, "Au 5d": {"electrons_per_atom": 9.8, "centre_eV": -3.57, "lower_mark_eV": -4.2, "upper_mark_eV": -2.9}, "Bi 6s": {"electrons_per_atom": 1.8, "centre_eV": -10.1, "lower_mark_eV": -10.5, "upper_mark_eV": -7.5}, "Bi 6p": {"electrons_per_atom": 4.3, "centre_eV": -1.26, "lower_mark_eV": -4.0, "upper_mark_eV": -0.2}}, "shares_within_0.3_eV_of_the_valence_band_top_percent": {"Bi 6p": 78, "Au 5d": 9, "the rest": 13}, "shares_within_0.3_eV_of_the_conduction_band_bottom_percent": {"Bi 6p": 18, "Bi 6s": 9, "Au 5d": 5, "the rest": 68}, "shares_of_the_highest_filled_state_percent": {"Bi 6p": 75, "Au 5d": 11, "the rest": 14}, "shares_of_the_lowest_empty_state_percent": {"Bi 6s": 21, "Bi 6p": 11, "Au 5d": 10, "the rest": 58}}, "ground_state": {"method": "r²SCAN+rVV10", "program": "our DFT code", "energy_above_hull_meV_per_atom": 0, "magnetic_order": "none"}, "notes_on_the_results": {"notes": ["The highest energy at which Rb 4p holds most of the states is −11.95 eV, and the next band begins 1.35 eV above that.", "The rest of the states lies in shells that aren't named, such as most elements' outer s, or in no orbital, as between the atoms. At the conduction-band bottom it is so large that the named shells are a poor description. Most metals' empty p shells aren't projected on, so their neighbours' counts and shares take in part of that weight.", "The remaining notes are on the crystal's structure and ground state.", "Spin–orbit coupling narrows the gap in r²SCAN+rVV10 little, if at all. In our tests on such compounds of Pb, Bi or Po, that gap was typically 20 to 30% narrower than HSE06's, which may itself be too wide."]}, "run_times": {"this_property": ["Our DFT code, r²SCAN+rVV10 single point with density of states (8 atoms, 4×4×4 k-mesh, 648-point k-mesh for the density of states): 40 s on 16 vCPUs (Intel Xeon)."]}}